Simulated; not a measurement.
{"formula": "RbAlSiO4", "space_group": "Pna2_1", "property": "piezoelectric response", "method": {"name": "r²SCAN, from the Berry phases and stresses of strained cells, the Born charges and the vibrations at Γ, at 0 K", "program": "dft", "known_error": "In our tests of r²SCAN on three crystals like wurtzite, d₃₃ was 2 to 20% from the measured one, and a soft crystal's coefficients, or those whose electrons' and atoms' parts largely cancel, can be much further off."}, "notes": ["The coefficients are the independent ones of one domain, in Voigt's notation, with x along a and y in the plane of a and b. e is for a held strain, and d for a free crystal. Both change sign in the inverted crystal.", "The remaining notes are on the crystal's structure and ground state.", "The gap in r²SCAN is typically 20 to 30% too narrow, by our tests."], "values": {"largest_longitudinal_e_C_per_m2": 0.35, "largest_longitudinal_d_pC_per_N": 4.7, "largest_shear_d_pC_per_N": 11.0, "size_of_hydrostatic_d_pC_per_N": 1.0, "largest_longitudinal_g_mV_m_per_N": 75.5, "largest_thickness_coupling_k2_percent": 1.6, "largest_shear_thickness_coupling_k2_percent": null, "largest_clamped_film_e31f_C_per_m2": 0.39, "largest_harvesting_figure_GPa": 2.6, "e_C_per_m2": {"e15": 0.24, "e24": 0.19, "e31": 0.0, "e32": 0.01, "e33": -0.35}, "d_pC_per_N": {"d15": 11.0, "d24": 4.2, "d31": 2.8, "d32": 0.2, "d33": -4.0}, "elastic_constants_GPa": {"C11": 57.2, "C12": 29.4, "C13": 40.3, "C22": 95.8, "C23": 21.4, "C33": 118, "C44": 46.0, "C55": 21.7, "C66": 38.7}}, "structure": {"cell": {"a": 8.756, "b": 9.209, "c": 5.324}, "sites": [["Rb", "4a", 0.0011, 0.2065, 0], ["Al", "4a", 0.1875, 0.5832, 0.0196], ["Si", "4a", 0.1934, 0.416, 0.52], ["O", "4a", 0.0097, 0.415, 0.5184], ["O", "4a", 0.2423, 0.9595, 0.743], ["O", "4a", 0.2429, 0.0337, 0.2237], ["O", "4a", 0.2476, 0.7564, 0.1024]], "relaxed_in": "r²SCAN", "starting_structure": "a calculated one from the Materials Project"}, "ground_state": {"method": "r²SCAN", "program": "dft", "energy_above_hull_meV_per_atom": 0, "magnetic_order": "none"}, "notes_on_the_results": {"notes": ["The longitudinal e is largest in size along c, at −0.35 C/m². Of that, +0.14 comes from the electrons with the atoms held, and −0.49 from the atoms' shifts.", "A plate's most nearly longitudinal thickness vibration has a coupling k² of up to 1.6%, with the plate's normal along c. Along it, the static permittivity with the cell held is 7.2, and the stiffness against stretching is 118 GPa. A shear thickness vibration's k² is too unsure to count as a result, since a small error in the forces would change it by more than a quarter.", "In a film that its substrate holds in the plane, the transverse coefficient e₃₁,f, which is the charge on its faces for a stretch in the plane, is up to 0.39 C/m² in size, with the film's normal along (x, y, z) = (0.89, 0.00, 0.46). With that normal, e₃₁,f is −0.39 C/m² for a stretch along (x, y, z) = (−0.46, 0.00, 0.89), against −0.04 for one across that. Of the −0.39, +0.04 comes from the electrons with the atoms held, and −0.43 from the atoms' shifts, to which the vibration at 74 cm⁻¹ (42% Rb and 40% O, by kinetic energy) gives −0.40. The harvesting figure e₃₁,f²/ε is up to 2.6 GPa, with the normal along (x, y, z) = (0.89, 0.00, 0.46), where the film's relative permittivity is 6.7.", "In size, the largest longitudinal d is 4.7 pC/N, along (x, y, z) = (0.86, 0.00, 0.51). The largest voltage coefficient g of a plate with electrodes on its faces, which is d over the free crystal's permittivity, both along its normal, is 75.5 mV m/N, along (x, y, z) = (0.87, 0.00, 0.50). The largest shear coefficient of any cut is 11.0 pC/N in size, with the field along a, and the shear in a plane that contains the field. The hydrostatic coefficient, which is the polarisation that an equal pressure on all sides gives, is 1.0 pC/N in size. For a field along the polar axis, in whichever sense gives the larger result, the least of the three principal strain coefficients is −2.8 pC/N.", "Those oversensitive figures came out as follows: the shear k² 4.3%."]}, "run_times": {"this_property": ["r²SCAN DFPT Γ-point phonons, permittivity and Born charges with their ground state (28 atoms, 24 k-points, further k-points of its own for the field's response): 70 s on 16 vCPUs (AMD EPYC).", "r²SCAN single point with Berry-phase polarisation (28 atoms, 45 k-points): 23 s on 4 vCPUs (AMD EPYC).", "r²SCAN single point with Berry-phase polarisation, 6 runs (28 atoms, 45 k-points): 8 to 11 s each on 16 vCPUs (AMD EPYC), summing to 61 s.", "Together these used 36 vCPU-minutes."]}}